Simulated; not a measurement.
{"film": "amorphous InGaZnO₄ of low density (5.24 g/cm³)", "defect": "an oxygen vacancy", "method": "Plane-wave PAW DFT in VASP 6.6.1, with the potentials In_d, Ga_d_GW, Zn, O and H, at 450 eV, in a periodic amorphous cell of about 72 metal atoms, made self-consistent at the one k-point (¼, ¼, ¼). Each run begins with a rough one in PBEsol, which in a charged cell gives a BRMIX warning, as it starts from neutral atoms. Every run is a single point at a structure that r²SCAN relaxed in our DFT code, in a cell that a learned potential had quenched. A defect's structure is a minimum from a search about one site. It needn't be the lowest there, nor its charge the stable one. The cell has one defect for about 100 O, and a uniform background cancels any charge. Its O are matched to the perfect film's by the least movement, which also names any vacant site, and a distance from the defect is from the nearest of that site and its H. r²SCAN and LAK are meta-GGAs, and HSE06 is a screened hybrid. A quadrupole coupling, as NMR sees it, is C_Q = eQV_zz/h, where V_zz is the largest principal value in size of the electric field gradient at the nucleus, with the atoms at rest and no spin. η is that tensor's asymmetry, from 0 to 1, and near 1 the sign of C_Q means little. Q is 2.85783 for ²H, −25.58 for ¹⁷O, 772 for ¹¹⁵In, 107 for ⁷¹Ga and 122 for ⁶⁷Zn, in mb (Pyykkö, Mol. Phys. 116, 1328, 2018), the last good to 8%. The cores are frozen, so their polarisation is left out. The atoms described are any H, any hydroxyl's O, the nearest metal to any H on metal and, where electrons are trapped, the nearby metal or pair of metals whose spheres gain most s electrons in r²SCAN. Beside an H, those must also match the metals that hold the electrons in our DFT code. If that leaves no O or no metal, the most changed one is added, which is that within 4 Å whose 1s level the defect moves most, up or down. In, Ga and Zn count as bonded to O within 2.65, 2.35 and 2.5 Å, and to H within 2.45, 2.2 and 2.25, and H to O within 1.3.", "film's_making": "The film is modelled by 8 cubic, periodic and stoichiometric cells of 168 atoms, with no surface and no hydrogen of their own. A learned potential cooled each from a melt, at 10 K/ps from 1,900 to 700 K, in a swollen box that it then released, which left it less dense, with wider voids. r²SCAN relaxed the cells to zero pressure, though a cube keeps a shear stress of about 1 GPa, and aged them: it put a vacancy (neutral, and +2) or a proton at each O, or a hydride beside each metal atom, relaxed, undid that and relaxed again, and kept any form that was over 0.04 eV lower with no O–O or metal–metal bond. A wider search can still find lower ones. A sputtered or ALD film isn't made so, and its structure may differ.", "known_errors": "Against PySCF's r²SCAN with all electrons in 11 small molecules, the gradients at In, Ga and Zn were on average 10 to 12% too small with the usual potentials, and 2 to 4% with semicore ones, which free the next s and p shells. With either they were about 4% too small at O, and 3% too large at H. In four cells of amorphous InGaZnO₄, semicore potentials raised In's by 10%, Ga's by 9% and Zn's by 4%. No value here is corrected for that. In five defects' cells with the usual potentials, a cutoff of 600 eV or four k-points moved an element's in r²SCAN by under 1% on average. No larger cell was tried, and no second code has repeated a film.", "lab_check": "Against seven measured couplings of Zn, Ga and O in crystalline oxides and hydroxides, r²SCAN's median miss was 20%, which misses our bar of 15%, LAK's 20% and HSE06's 18%. r²SCAN's were 20 to 26% too small at three Ga, 43% at the one Zn, and up to 17% too large at three O. With semicore potentials, which we tried afterwards, its median miss was 18%. We found none at In or H, or in a film.", "series": "Quadrupole couplings: oxygen vacancies in amorphous InGaZnO₄ of low density (5.24 g/cm³)", "cell": {"name": "cell 2, site 101, from a later search", "atoms_with_no_defect": "In24 Ga24 Zn24 O96", "side_Å": 13.11, "film's_density_g/cm³": 5.24}, "charge": "+2", "metals_about_the_vacant_site_in_the_perfect_film": "InGaZn", "atoms_within_4_Å_of_the_defect_or_described_below,_by_their_numbers_in_this_cell,_xyz_in_Å": "the vacant site: 0.00 0.00 0.00; O 109: 0.20 1.81 1.11; Ga 32: 1.81 0.99 1.13; O 75: -2.11 0.54 -1.04; In 9: -1.84 1.29 1.00; Zn 71: -0.76 -2.27 -1.11; Ga 29: -1.09 0.55 -2.56; O 120: 1.96 -0.65 1.98; O 90: -0.80 -0.17 2.82; O 79: -0.42 -1.19 -2.67; O 157: 2.73 1.13 -0.42; O 100: 0.64 -3.07 -0.14; O 161: 0.38 1.65 -2.77; Zn 66: 2.21 1.01 -2.29; Zn 56: 1.78 -2.55 1.26; O 150: -3.12 -0.37 1.25; Ga 25: 0.72 -1.09 3.31; Ga 47: -3.43 -0.83 -0.66; O 155: -2.58 -2.50 -0.65; Zn 67: -2.26 -1.41 2.76; O 139: -1.86 3.34 0.39; O 162: 2.78 -0.86 -2.54", "nuclei": [{"nucleus": "¹⁷O of atom 109", "is": "the most changed O within 4 Å", "neighbours_(and_how_many_O_each_metal_has)": "Ga at 1.81 Å (4 O), In at 2.06 Å (5 O), In at 2.11 Å (6 O)", "from_the_defect_Å": 2.13, "in_the_perfect_film": "Ga at 1.91 Å (5 O), In at 2.03 Å (5 O), In at 2.15 Å (7 O), In at 2.51 Å (6 O)", "moved_from_there_Å": 0.71, "in_the_perfect_film_in_r²SCAN": {"C_Q_MHz": 3.34, "η": 0.2}, "C_Q_MHz": {"r²SCAN": 5.27, "LAK": 4.79, "HSE06": 5.58}, "η": {"r²SCAN": 0.18, "LAK": 0.19, "HSE06": 0.18}}, {"nucleus": "⁶⁷Zn of atom 71", "is": "the most changed metal within 4 Å", "neighbours": "O at 1.88, 1.89 and 1.93 Å; nearest metal Ga at 3.07 Å", "from_the_defect_Å": 2.64, "in_the_perfect_film": "O at 1.93, 1.97, 2.01 and 2.04 Å; nearest metal Ga at 2.98 Å", "moved_from_there_Å": 0.69, "in_the_perfect_film_in_r²SCAN": {"C_Q_MHz": 16.8, "η": 0.07}, "C_Q_MHz": {"r²SCAN": 55.7, "LAK": 56.8, "HSE06": 56.0}, "η": {"r²SCAN": 0.13, "LAK": 0.13, "HSE06": 0.15}}], "other_atoms_within_4_Å": {"columns": "the atom (and its neighbours), its distance from the defect in Å, C_Q in MHz in the perfect film in r²SCAN, the same here in r²SCAN, LAK and HSE06, and η here in r²SCAN", "rows": ["Ga 32 (4 O, was 5 O) 2.35 -10.8 13.9 14.0 14.5 0.56", "O 75 (InGa2, was InGa2Zn) 2.42 4.25 4.78 4.43 5.02 0.65", "In 9 (6 O, was 7 O) 2.47 181 238 236 250 0.79", "Ga 29 (4 O) 2.83 17.5 -13.1 -13.1 -13.5 0.59", "O 120 (Ga2Zn, was InGa2Zn) 2.86 -2.66 -3.33 -3.08 -3.51 0.79", "O 90 (In2GaZn) 2.93 4.22 3.01 2.78 3.14 0.38", "O 79 (InGaZn2) 2.95 2.66 3.11 2.88 3.27 0.26", "O 157 (GaZn2) 2.98 -3.35 3.65 3.34 -3.85 0.99", "O 100 (GaZn2) 3.14 4.11 4.96 4.65 5.11 0.21", "O 161 (Ga2Zn) 3.24 5.51 5.61 5.13 5.83 0.32", "Zn 66 (4 O) 3.34 -8.8 -7.3 -7.4 -7.6 0.35", "Zn 56 (4 O) 3.35 31.1 30.1 30.6 -31.0 0.98", "O 150 (In2GaZn) 3.38 -2.35 -2.11 -1.99 -2.25 0.62", "Ga 25 (4 O) 3.56 15.7 16.4 16.4 17.0 0.76", "Ga 47 (5 O) 3.59 -17.3 -18.7 -18.7 -19.4 0.52", "O 155 (GaZn2) 3.65 3.17 3.26 3.07 3.38 0.29", "Zn 67 (4 O) 3.84 -26.8 -25.3 -25.5 -26.6 0.17", "O 139 (In2GaZn) 3.84 3.62 3.16 2.83 3.37 0.16", "O 162 (In2Zn) 3.86 5.67 5.71 5.11 6.05 0.17"]}, "run_times": ["r²SCAN ground state, with core levels and field gradients, in VASP, 2 runs (167 to 168 atoms): 534 to 1,088 s each on 16 vCPUs (AMD EPYC, Intel Xeon).", "LAK ground state, with core levels and field gradients, in VASP (167 atoms): 621 s on 16 vCPUs (Intel Xeon).", "HSE06 ground state, with core levels and field gradients, in VASP (167 atoms): 3,972 s on 16 vCPUs (AMD EPYC)."]}